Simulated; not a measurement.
{"formula": "NpBe13", "space_group": "Fm-3c", "property": "vacancy", "of": {"defect": "Np vacancy", "charge": 0}, "method": {"name": "r²SCAN supercell, relaxed in a fixed cell", "program": "dft", "known_error": "In 25 pure metals the vacancy's energy was 0.3 eV from the measured one on average and up to 1.1 eV off; no alloy or metallic compound was checked, and of magnetic compounds only two oxides, whose O vacancies were 0.3 and 0.9 eV too high."}, "notes": ["The values leave out spin–orbit coupling.", "The remaining notes are on the crystal's structure and ground state.", "A partly filled 5f shell has several states in r²SCAN, and a calculation can end in one that is up to 0.1 eV per atom above the lowest, with another gap and another ranking of the magnetic orders. In our tests, r²SCAN's volumes for metals with moments on uranium, plutonium or americium ran from 6% too small to 15% too large.", "The ground state's moments on neptunium are the spins alone, without the orbital moments that spin–orbit coupling brings. The real moments on neptunium, and their order, may be quite different, and in many such metals they vanish.", "DFT can miss strong correlation in the 5f bands of neptunium, so the real states at the Fermi level may be quite different.", "r²SCAN can give a metal moments that are too large, or that the real one lacks, and can choose the wrong order."], "caution": "The crystal's structure or ground state is in some doubt; see the notes after the results.", "structure": {"cell": {"a": 10.242}, "sites": [["Np", "8a", 0.25, 0.25, 0.25], ["Be", "8b", 0, 0, 0], ["Be", "96i", 0, 0.1141, 0.1761]], "relaxed_in": "r²SCAN", "starting_structure": "a calculated one from the Materials Project"}, "values": {"formation_energy_with_its_atom_put_in_its_element_eV": null, "element_as": null, "change_of_net_moment_muB": null}, "ground_state": {"method": "r²SCAN", "program": "dft", "energy_above_hull_meV_per_atom": 0, "magnetic_order": "antiferromagnetic"}, "notes_on_the_results": {"notes": ["Its energy isn't settled. Its run on the final, finer k-points didn't finish, which leaves only its energy on the relaxation's. The supercell's run with the atom put back didn't finish, so it isn't known how much the crystal itself gains by distorting. In a supercell of 168 atoms that repeats every 12.5 Å, the calculation gave 4.45 eV for the vacancy, against α-Np (space group Pnma). The cell's net moment changed by 4.00 μB. A lone vacancy's energy in this crystal may be very different, so nothing here counts as a value. A learned potential (PET-OMat) gave DFT its first guess.", "The remaining notes are on the crystal's structure and ground state.", "A distortion to a lower symmetry strains the crystal by up to 0.3% and shifts atoms by up to 0.01 Å, which is averaged out in the structure that is given."]}, "run_times": {"this_property": ["Choice of a supercell: 1 s on 16 vCPUs (AMD EPYC).", "The learned potential PET-OMat, relaxations of a supercell with a vacancy (167 atoms, 1 defect position): 43 s on 16 vCPUs (Intel Xeon).", "r²SCAN relaxation in a fixed cell (167 atoms, 18 k-points, spin-polarised, 4 steps): 86 min on 16 vCPUs (AMD EPYC).", "r²SCAN single point, 3 runs (spin-polarised): from 3.5 min (56 atoms, 54 k-points) to 36 min (167 atoms, 18 k-points) on 16 vCPUs (AMD EPYC), summing to 52 min.", "r²SCAN single point, unfinished (167 atoms, 120 k-points, spin-polarised): 8.0 h on 32 vCPUs (Intel Xeon).", "r²SCAN relaxation in a fixed cell, with its SCF unconverged (168 atoms, 18 k-points, spin-polarised, 2 steps): 68 min on 16 vCPUs (AMD EPYC).", "r²SCAN relaxation in a fixed cell, unfinished (168 atoms, 18 k-points, spin-polarised): 5.3 h on 32 vCPUs (Intel Xeon).", "Together these used 482 vCPU-hours.", "Its runs, timed or not, include those on the perfect crystal, but not any shared ones behind its element's energy."]}}